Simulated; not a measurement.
{"formula": "VSb(PO4)2", "space_group": "P2_1/m", "property": "electric field gradients and quadrupole couplings", "method": {"name": "r²SCAN+U (U = 1 eV on V)", "program": "dft", "known_error": "In our tests on 74 crystals, none a known magnet or with a U, 83 quadrupole couplings lay typically 10% from the measured ones, but small ones can be far off, and in four salts with nearly degenerate d orbitals Fe's Mössbauer splittings were mostly 1.6 to 3 times too large."}, "notes": ["The gradients are for atoms at rest. Vzz is the tensor's principal value of largest size. A coupling is the size of eQVzz/h, for the isotope's tabulated quadrupole moment Q (Stone, IAEA, INDC(NDS)-0833, 2021). A site's number counts its element's sites in the structure's order.", "Spin–orbit coupling is left out, which can move the gradients at and beside Sb. In our tests it moved some heavy elements' by next to nothing, and Bi's in Bi₂Se₃ by over half.", "The gradients are those of the magnetic state, whose order, uneven filling of the orbitals or slight distortion can give a site a gradient or an asymmetry that the structure's symmetry forbids. Where it makes a site's atoms differ, the largest is given. An NQR line leaves out the hyperfine field of that order, which would split it.", "The remaining notes are on the crystal's structure and ground state.", "In our tests on oxides, the gap in r²SCAN with a U missed measured ones by 0.5 eV on average, and was about as often too wide as too narrow.", "r²SCAN+U can choose the wrong magnetic order, or give one to a crystal that really has none."], "caution": "Some of these results are doubtful; see the notes after them.", "structure": {"cell": {"a": 4.904, "b": 5.867, "c": 11.098, "beta": 102.43}, "sites": [["V", "2e", 0.0508, 0.25, 0.3063], ["Sb", "2e", 0.4999, 0.25, 0.7821], ["P", "2e", 0.5435, 0.25, 0.1244], ["P", "2e", 0.8989, 0.25, 0.5759], ["O", "2e", 0.2198, 0.25, 0.6199], ["O", "2e", 0.2688, 0.25, 0.1653], ["O", "2e", 0.5213, 0.25, 0.9886], ["O", "2e", 0.8221, 0.25, 0.4373], ["O", "4f", 0.2217, 0.5394, 0.3672], ["O", "4f", 0.2643, 0.5489, 0.8085]], "relaxed_in": "r²SCAN+U (U = 1 eV on V)", "starting_structure": "a calculated one from the Materials Project"}, "values": {"sites": {"V": {"Vzz_1e21_V_per_m2": -11.5, "asymmetry": 0.89, "isotope": "51V", "quadrupole_coupling_size_MHz": 14.5, "highest_NQR_line_MHz": 2.85}, "Sb": {"Vzz_1e21_V_per_m2": -27.3, "asymmetry": 0.27, "Vzz_axis": "at 33° to its shortest bond (to O)", "isotope": "121Sb", "quadrupole_coupling_size_MHz": 359, "highest_NQR_line_MHz": 106}, "P1": {"Vzz_1e21_V_per_m2": -4.41, "asymmetry": 0.7}, "P2": {"Vzz_1e21_V_per_m2": -2.98, "asymmetry": 0.47}, "O1": {"Vzz_1e21_V_per_m2": 11.6, "asymmetry": 0.47, "isotope": "17O", "quadrupole_coupling_size_MHz": 7.16, "highest_NQR_line_MHz": 2.07}, "O2": {"Vzz_1e21_V_per_m2": 9.42, "asymmetry": 0.31, "isotope": "17O", "quadrupole_coupling_size_MHz": 5.83, "highest_NQR_line_MHz": 1.72}, "O3": {"Vzz_1e21_V_per_m2": 10.6, "asymmetry": 0.06, "isotope": "17O", "quadrupole_coupling_size_MHz": 6.57, "highest_NQR_line_MHz": 1.97}, "O4": {"Vzz_1e21_V_per_m2": 9.39, "asymmetry": 0.32, "isotope": "17O", "quadrupole_coupling_size_MHz": 5.82, "highest_NQR_line_MHz": 1.71}, "O5": {"Vzz_1e21_V_per_m2": 8.96, "asymmetry": 0.3, "isotope": "17O", "quadrupole_coupling_size_MHz": 5.55, "highest_NQR_line_MHz": 1.64}, "O6": {"Vzz_1e21_V_per_m2": -9.83, "asymmetry": 0.55, "isotope": "17O", "quadrupole_coupling_size_MHz": 6.09, "highest_NQR_line_MHz": 1.73}}}, "ground_state": {"method": "r²SCAN+U", "program": "dft", "energy_above_hull_meV_per_atom": 79, "magnetic_order": "antiferromagnetic"}, "notes_on_the_results": {"notes": ["By Löwdin's projections, Sb's p orbital along the axis of Vzz holds 0.65 electrons, and the two across it 0.48 each on average. These counts move charge from anions to cations, so they compare only between sites with like neighbours, and to about 0.03 electron. In our tests an imbalance of under 0.2 electron followed the gradient poorly.", "Where the asymmetry is near 1, Vzz's sign and axis say little.", "The remaining notes are on the crystal's structure and ground state.", "The electrons with a U may settle in several states, and this is the lowest that a search found in this cell."]}, "run_times": {"this_property": ["r²SCAN+U single point with electric field gradients (24 atoms, 140 k-points, spin-polarised): 63 s on 16 vCPUs (AMD EPYC).", "r²SCAN+U single point (24 atoms, 140 k-points, spin-polarised): 76 s on 16 vCPUs (AMD EPYC).", "Together these used 37 vCPU-minutes."]}}